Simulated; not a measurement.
{"formula": "SrCa2In2Ge", "space_group": "Cmcm", "property": "orbital make-up of the electronic states", "method": {"name": "r²SCAN, with Löwdin's projections of the states", "program": "our DFT code", "known_error": "In our tests on 61 crystals, our DFT code and VASP agreed within 0.05 eV on a centre and 1 point on a share nine times in ten, but another choice of orbitals often changes a share by 10 to 60% of itself, and typically moves a centre by 0.1 eV, or by 0.3 for an early metal's d and 0.7 for a metal's p."}, "notes": ["Our DFT code projects the states on free atoms' orbitals, made orthogonal by Löwdin's method, and our own script averages over energy, so counts and shares are approximate.", "A shell's centre is the mean energy of the middle 80% of its filled states, over all its element's atoms, and its marks are the means around their 10% and 90% points. Its count includes its share of the bonds, so a formally empty shell has one too.", "Energies are from the Fermi level, and states are counted down to −17 eV. A shell may have gaps between its marks, so its centre is a mean and needn't be a level. Weight in a distant band can pull a mark far out, and the centre too.", "Densities of states are of both spins, and are converged to about 5%, except beside narrow peaks and in dips. Those at the Fermi level are averaged over about 0.1 eV, so beside a steep edge they take in its tail.", "The rest of the states lies in shells that aren't named, such as most elements' outer s, or in no orbital, as between the atoms. Most metals' empty p shells aren't projected on, so their neighbours' counts and shares take in part of that weight.", "The empty d shells of Sr and Ca are projected on for the shares, and not for the counts.", "The d shells of Sr and Ca are wide enough to take in part of the neighbours' states, so their weight at the Fermi level can be too high.", "These states are calculated without spin–orbit coupling, which would split In 5p."], "structure": {"cell": {"a": 4.571, "b": 11.782, "c": 13.56}, "sites": [["Sr", "4c", 0, 0.1554, 0.25], ["Ca", "8f", 0, 0.131, 0.5965], ["In", "8f", 0, 0.4198, 0.5823], ["Ge", "4c", 0, 0.4367, 0.25]], "relaxed_in": "r²SCAN", "starting_structure": "a calculated one from the Materials Project"}, "values": {"filled_shells": {"In 5s": {"electrons_per_atom": 1.4, "centre_eV": -5.15, "lower_mark_eV": -7.5, "upper_mark_eV": -2.2}, "In 5p": {"electrons_per_atom": 2.8, "centre_eV": -1.53, "lower_mark_eV": -5.1, "upper_mark_eV": -0.3}, "Ge 4s": {"electrons_per_atom": 1.6, "centre_eV": -7.92, "lower_mark_eV": -8.6, "upper_mark_eV": -4.5}, "Ge 4p": {"electrons_per_atom": 3.7, "centre_eV": -1.62, "lower_mark_eV": -4.2, "upper_mark_eV": -0.5}}, "states_at_the_fermi_level_per_eV_per_atom": 0.36, "mean_states_per_eV_per_atom_in_ranges_from_the_fermi_level": {"−1.5 to 0 eV": 0.68, "−0.3 to 0 eV": 0.46, "0 to 0.3 eV": 0.31, "0 to 1.5 eV": 0.49}, "shares_at_the_fermi_level_percent": {"In 5p": 45, "Ca 3d": 26, "Sr 4d": 13, "Ge 4p": 10, "In 5s": 2, "the rest": 4}, "states_at_the_fermi_level_per_eV_per_atom_of_its_element": {"Sr 4d": 0.28, "Ca 3d": 0.28, "In 5s": 0.019, "In 5p": 0.48, "Ge 4s": 0.002, "Ge 4p": 0.21}}, "ground_state": {"method": "r²SCAN", "program": "our DFT code", "energy_above_hull_meV_per_atom": 60, "magnetic_order": "none"}, "notes_on_the_results": {"notes": ["Within 1.5 eV of the Fermi level the density of states, per eV and atom and averaged over about 0.1 eV, is highest (0.92) at −0.60 eV. It stays above half of that from −1.88 to −0.18 eV, which reaches beyond those 1.5 eV. Within 1.5 eV of the Fermi level it is lowest (0.30) at +0.20 eV."]}, "run_times": {"this_property": ["Our DFT code, r²SCAN single point with density of states, 2 runs (12 atoms, 192 k-points, 1,280-point k-mesh for the density of states): 36 to 42 s each on 16 vCPUs (AMD EPYC).", "Of these, the runs added for the analysis of the shells (methods run: r²SCAN) used 11 vCPU-minutes.", "Of these, the runs added for the analysis of the Fermi level (methods run: r²SCAN) used 9.6 vCPU-minutes.", "A calculation may also rest on runs that weren't added for it."]}}